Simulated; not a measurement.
{"step": "HI* → H* + I*", "covered_by": "Si*, 12 in the cell, or 7.9 a nm²", "face": "TaSi₂(10-12)", "about": "Part of a network of reactions for the thermal atomic layer deposition of TaSi2 on itself. The slab was cut from the crystal at rev-vdW-DF2's lattice (a = 4.800, c = 6.586 Å), and is 7.6 Å thick, with its lowest 52% of atoms held and Si outermost. In rev-vdW-DF2 it had the lowest surface energy of 24 endings of 6 low-index faces that aren't polar, each in its smallest cell, at chemical potentials midway between those of the film's equilibria with its two neighbouring solids. In rev-vdW-DF2's tests of this slab with Cl, CO and an adatom, a finer k-mesh than the energies' moved an energy of adsorption by up to 0.009 eV (0.6%), a wider cell (where the site was the same) by 0.01 eV (0.7%), and more held layers by 0.06 eV (3.8%), where the percentages are of those energies' mean size.", "method": "Plane-wave PAW DFT in our DFT code. rev-vdW-DF2 made the structures and vibrations, from starts that learned potentials proposed, and r²SCAN+rVV10, optB88-vdW and RPBE are single points on those structures. optB88-vdW is close kin to rev-vdW-DF2, so their agreement shows little. RPBE has no dispersion, so it binds large fragments too weakly, to the slab and to each other. A star marks what is adsorbed. Energies are electronic, with no zero-point energy unless they say so. PET-MAD ran with D3 dispersion. The slab is Ta27Si60, with its lowest 45 atoms held, in a cell of 1.53 nm² by 25 Å, with a dipole correction. Its k-mesh is 2×2 shifted for structures and 3×3 shifted for energies, which are extrapolated from a Gaussian smearing of 0.2 eV. Each energy had a search for lower electronic states. rev-vdW-DF2's also tested for a magnet, and the other methods have spin only where it found one. In a bond or a structure the slab's atoms are marked (s) and the layer's (l), and z is from the slab's highest atom under the layer alone. Atoms count as bonded within 1.22 times the sum of their covalent radii plus 0.1 Å, and hollows of different stacking aren't told apart. Wavenumbers are with the slab held still, so by the reduced mass the stretch of a bond to one of its atoms is too low, by up to about half where that atom is much the lighter. The layer is held still too, so the stretch of a heavy atom's bond to one of its light atoms can be several times too low. The layer serves as the surface. Its atoms stay near their places in the lowest arrangement found in which all touch the slab, and none of the slab's moves by over about 1.8 Å. Each energy is taken against that layer alone. Whatever the equation names is added to the whole layer. Whether such a layer would form, or last at a process's temperature, isn't tested here. Each reactant and product is at its lowest found, in a cell of its own with the whole layer.", "the_layer_alone_in_rev-vdW-DF2": {"copies_by_their_bonds": {"Si to 2 Si and 2 Ta": 6, "Si to 2 Si and 1 Ta": 3, "Si to 3 Si and 1 Ta": 3}, "contacts_of_bonding_length_between_copies": {"Si–Si": 12}}, "search": "The learned potential PET-MAD began 18 scans and 40 guesses with the bonds half made, and refined the lowest. DFT tried 3 of its lowest paths, and a lower one may exist. Moves between sites are taken to be faster than the step.", "known_errors": ["Against 15 barriers of small molecules on Ru, Rh, Ir and NiAl, derived from measurements (three are those of functionals that match molecular beams, one of them RPBE), the mean absolute error was 0.41 eV (46% of the mean size) in rev-vdW-DF2, 0.50 (55%) in r²SCAN+rVV10, 0.35 (39%) in optB88-vdW and 0.16 (18%) in RPBE. On average rev-vdW-DF2 put the 7 from the gas 0.56 eV (77%) too low, the 5 splittings on the surface 0.29 eV (31%) too low and the 3 recombinations 0.28 eV (22%) too high. In rev-vdW-DF2, 29 differences between them of over 0.2 eV (0.87 on average) were 58% off, and 86% had the right sign. So rev-vdW-DF2 missed our pass mark (0.2 eV and 25%, with differences under 50% off and 85% right in sign). RPBE met it. Trends between faces are barely tested. No measured case had a halogen, a precursor or a large ligand, or was on Mo or a silicide.", "That check is of clean faces. Among spectators only two values were checked, water's binding among O on Ru and CO's barrier to burning among O on Rh (with 0.44 of a layer, against the measured 0.5), and the mean absolute error was 0.18 eV (20% of the mean size) in rev-vdW-DF2, 0.33 (37%) in r²SCAN+rVV10, 0.18 (21%) in optB88-vdW and 0.27 (30%) in RPBE. These are too few for a pass.", "A lower arrangement may exist. A fragment that is no step's reactant has seldom had such a start.", "Of 161 random states and tops on covered faces, a search twice as long from another seed found one lower by over 0.1 eV for 29 (18%), by 1.12 eV at most, and only a higher one for 25. It found one for 1 of the 2 that had none.", "In 14 random cases with no spin in the narrower cells, VASP's r²SCAN+rVV10 gave the saddles' heights over their two ends within 0.008 eV of this program's on average (1.0% of their mean size), and 0.04 eV at worst."], "outcome": "The top is a saddle that was converged on DFT's forces, with a negative curvature along its mode. DFT relaxations from its two sides gave the structures before and after it. Those could stop at 0.05 eV/Å, so either may be a shelf and no true minimum.", "top_above_the_reactants_eV": {"covered": {"rev-vdW-DF2": 0.07, "r²SCAN+rVV10": 0.09, "optB88-vdW": 0.08, "RPBE": 0.12, "range": "0.05 eV, of values near zero (0.02 eV without RPBE)"}, "clean": {"rev-vdW-DF2": 0.04, "r²SCAN+rVV10": 0.04, "optB88-vdW": 0.05, "RPBE": 0.09}}, "top_above_the_free_molecule_eV": {"covered": {"rev-vdW-DF2": -0.31, "r²SCAN+rVV10": -0.28, "optB88-vdW": -0.35, "RPBE": 0.24, "range": "0.59 eV, 200% of their mean size (0.07 eV without RPBE)", "signs": "differ, but only by RPBE's"}, "clean": {"rev-vdW-DF2": -0.29, "r²SCAN+rVV10": -0.3, "optB88-vdW": -0.33, "RPBE": 0.13}}, "top_above_the_products_eV": {"covered": {"rev-vdW-DF2": 1.1, "r²SCAN+rVV10": 1.32, "optB88-vdW": 1.16, "RPBE": 1.16, "range": "0.22 eV, 19% of their mean size (0.22 eV without RPBE)"}, "clean": {"rev-vdW-DF2": 1.72, "r²SCAN+rVV10": 1.89, "optB88-vdW": 1.67, "RPBE": 1.34}}, "reaction_energy_eV": {"covered": {"rev-vdW-DF2": -1.03, "r²SCAN+rVV10": -1.23, "optB88-vdW": -1.09, "RPBE": -1.04, "range": "0.20 eV, 18% of their mean size (0.20 eV without RPBE)", "signs": "agree"}, "clean": {"rev-vdW-DF2": -1.67, "r²SCAN+rVV10": -1.85, "optB88-vdW": -1.62, "RPBE": -1.26}}, "rise_of_the_top_from_the_clean_face_eV": {"rev-vdW-DF2": -0.02, "r²SCAN+rVV10": 0.02, "optB88-vdW": -0.02, "RPBE": 0.11, "range": "0.13 eV, of values near zero (0.04 eV without RPBE)", "signs": "too near zero to tell"}, "rates": {"about": "By transition-state theory, at kT/h over the highest in free energy of the top and the two sides, with no tunnelling, diffusion or count of equivalent paths. Where two fragments meet, a constant is per site, and is to be multiplied by both coverages. The adsorbate's atoms vibrate harmonically on a rigid slab, with imaginary modes and those under 50 cm⁻¹ raised to that, which understates the entropy of what is loosely bound. They leave out the layer's own vibrations and the entropy of its arrangements.", "°C": [200, 300, 400], "forward": {"rev-vdW-DF2_zero_point_change_to_the_top_eV": -0.04, "rev-vdW-DF2_prefactor_over_the_top_at_300_°C_per_s": "6.1e+11", "log10_rate_constant_per_s": {"rev-vdW-DF2": [11.4, 11.5, 11.5], "r²SCAN+rVV10": [11.2, 11.3, 11.4], "optB88-vdW": [11.4, 11.4, 11.5], "RPBE": [10.9, 11.0, 11.1], "range": [0.5, 0.5, 0.4], "range_without_RPBE": [0.2, 0.2, 0.1]}}, "backward": {"rev-vdW-DF2_zero_point_change_to_the_top_eV": -0.08, "rev-vdW-DF2_prefactor_over_the_top_at_300_°C_per_s": "4.1e+12", "log10_rate_constant_per_s": {"rev-vdW-DF2": [1.7, 3.7, 5.0], "r²SCAN+rVV10": [-0.7, 1.7, 3.4], "optB88-vdW": [1.0, 3.1, 4.5], "RPBE": [1.0, 3.1, 4.5], "range": [2.4, 2.0, 1.6], "range_without_RPBE": [2.4, 2.0, 1.6]}}, "from_the_gas": {"about": "Of an ideal gas that is trapped at every collision, and then either leaves or takes this step, on 15 sites a nm².", "collisions_per_site_and_s_at_10_Pa": [7100.0, 6500.0, 6000.0], "log10_chance_per_collision": {"rev-vdW-DF2": [-0.1, -0.3, -0.5], "r²SCAN+rVV10": [-0.2, -0.4, -0.6], "optB88-vdW": [0.0, -0.2, -0.3], "RPBE": [-5.3, -4.8, -4.4], "range": [5.3, 4.6, 4.1], "range_without_RPBE": [0.2, 0.2, 0.3]}}}, "in_rev-vdW-DF2": {"apart": {"HI*": "no bond to the slab", "H*": "H to 1 Si and 1 Ta", "I*": "I to 1 Si"}, "along_the_path": {"before": {"eV_against_the_top_on_the_structures_mesh": -0.05, "parting_I1–H2_Å": 1.68, "bonded": "no bond to the slab"}, "top": {"eV_against_the_top_on_the_structures_mesh": 0.0, "parting_I1–H2_Å": 1.89, "bonded": "H to 1 Si"}, "after": {"eV_against_the_top_on_the_structures_mesh": -0.64, "parting_I1–H2_Å": 3.63, "bonded": "I to 1 Si; H to 1 Si"}}, "at_the_top": {"bonds_to_the_slab_Å": {"H2–Si(l)": [1.79]}, "own_bonds_Å": {"I1–H2": 1.89}, "bader_charge_e": -0.3, "bader_charges_e": {"I1": -0.22, "H2": -0.08}, "work_function_eV": {"the_layer_alone": 4.83, "with_it": 5.03}, "wavenumbers_cm-1": "51i 23 75 450 527 696", "structure_Å": "I1 0.00 0.00 2.98; H2 1.72 0.12 2.21; Si(l) 2.97 0.15 0.93"}}, "notes": ["In RPBE the reactant lies above the free molecule at this structure, so barriers and rates from that state mean little there."], "notes_on_the_results": {"doubts": ["I* moves an atom of the slab or the layer by 1.47 Å, so it doesn't simply lie on the face as that was cut.", "I* on the clean face moves an atom of the slab by 1.39 Å, so it doesn't simply lie on the face as that was cut."]}, "run_times": ["a search for a fragment's layers with the learned potential PET-MAD (120 atoms): 3,167 s on 16 vCPUs (AMD EPYC).", "anneals by molecular dynamics, and relaxations with a learned potential, and not DFT (99 atoms): 112 s on one shared H100.", "relaxations with a learned potential, and not DFT (99 atoms): 1 s on one shared H100.", "rev-vdW-DF2 relaxation of a slab in our DFT code, 4 runs (99 atoms): 76 to 111 s each on 16 vCPUs (AMD EPYC).", "rev-vdW-DF2 single point on a slab in our DFT code, with a search for lower electronic states, 4 runs (99 to 101 atoms): 78 to 977 s each on 16 vCPUs (AMD EPYC, Intel Xeon).", "a search for a fragment's poses with the learned potential PET-MAD (101 atoms): 245 s on 16 vCPUs (Intel Xeon).", "a search for a step's saddles with the learned potential PET-MAD (101 atoms): 1,116 s on 16 vCPUs (Intel Xeon).", "rev-vdW-DF2 search for a saddle and its ends in our DFT code, with the learned potential PET-MAD choosing the steps (101 atoms): 1,281 s on 16 vCPUs (Intel Xeon).", "r²SCAN+rVV10 single point on a slab in our DFT code, with a search for lower electronic states, 2 runs (99 to 101 atoms): 214 to 283 s each on 16 vCPUs (AMD EPYC, Intel Xeon).", "optB88-vdW single point on a slab in our DFT code, with a search for lower electronic states, 2 runs (99 to 101 atoms): 93 to 121 s each on 16 vCPUs (AMD EPYC).", "RPBE single point on a slab in our DFT code, with a search for lower electronic states, 2 runs (99 to 101 atoms): 45 to 75 s each on 16 vCPUs (AMD EPYC, Intel Xeon).", "rev-vdW-DF2 force constants of an adsorbate by finite differences in our DFT code (101 atoms): 417 s on 16 vCPUs (Intel Xeon)."]}